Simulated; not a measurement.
{"formula": "MgCd4O5", "space_group": "I-4", "property": "orbital make-up of the electronic states", "method": {"name": "r²SCAN, with Löwdin's projections of the states", "program": "our DFT code", "known_error": "In our tests on 61 crystals, our DFT code and VASP agreed within 0.05 eV on a centre and 1 point on a share nine times in ten, but another choice of orbitals often changes a share by 10 to 60% of itself, and typically moves a centre by 0.1 eV, or by 0.3 for an early metal's d and 0.7 for a metal's p."}, "notes": ["Our DFT code projects the states on free atoms' orbitals, made orthogonal by Löwdin's method, and our own script averages over energy, so counts and shares are approximate.", "A shell's centre is the mean energy of the middle 80% of its filled states, over all its element's atoms, and its marks are the means around their 10% and 90% points. Its count includes its share of the bonds, so a formally empty shell has one too.", "What a shell has below the lowest energy that is counted, as in the 2s bands of N, O and F, is left out, so its count can be short.", "In our tests against measurement (in arXiv:1505.05245 and arXiv:2007.11150), r²SCAN put the d states of Zn and Cd 1.6 to 3.2 eV too high.", "Energies are from the valence-band top, and states are counted down to −12 eV, or −17 for Cd 4d. A shell may have gaps between its marks, so its centre is a mean and needn't be a level. Weight in a distant band can pull a mark far out, and the centre too.", "The shares of the highest filled and the lowest empty state are means over any states that are degenerate with them. Those within 0.3 eV can differ, since a flatter band nearby can outweigh that state.", "The remaining notes are on the crystal's structure and ground state.", "Another structure of this formula, one from Alexandria in space group I4/m, lies 56 meV per atom below the crystal.", "The gap of an oxide of Zn, Cd, In or tetravalent Sn in r²SCAN is often half the real one."], "caution": "Some of these results are doubtful; see the notes after them.", "values": {"filled_shells": {"Cd 4d": {"electrons_per_atom": 9.9, "centre_eV": -6.37, "lower_mark_eV": -6.9, "upper_mark_eV": -4.9}, "O 2p": {"electrons_per_atom": 5.4, "centre_eV": -1.75, "lower_mark_eV": -4.8, "upper_mark_eV": -0.5}}, "shares_within_0.3_eV_of_the_valence_band_top_percent": {"O 2p": 86, "Cd 4d": 12, "the rest": 2}, "shares_within_0.3_eV_of_the_conduction_band_bottom_percent": {"O 2p": 18, "Cd 4d": 1, "the rest": 81}, "shares_of_the_highest_filled_state_percent": {"O 2p": 86, "Cd 4d": 12, "the rest": 1}, "shares_of_the_lowest_empty_state_percent": {"O 2p": 6, "the rest": 94}}, "structure": {"cell": {"a": 7.829, "c": 4.982}, "sites": [["Mg", "2a", 0, 0, 0], ["Cd", "8g", 0.1029, 0.2948, 0.5019], ["O", "2c", 0, 0.5, 0.25], ["O", "8g", 0.0898, 0.8146, 0.7725]], "relaxed_in": "r²SCAN", "starting_structure": "a calculated one, made by putting other elements into a structure from the Materials Project or the Crystallography Open Database and relaxing it with the learned potential PET-OMat"}, "ground_state": {"method": "r²SCAN", "program": "our DFT code", "energy_above_hull_meV_per_atom": 102, "magnetic_order": "none"}, "notes_on_the_results": {"notes": ["The rest of the states lies in shells that aren't named, such as most elements' outer s, or in no orbital, as between the atoms. At the conduction-band bottom it is so large that the named shells are a poor description. Most metals' empty p shells aren't projected on, so their neighbours' counts and shares take in part of that weight."]}, "run_times": {"this_property": ["Our DFT code, r²SCAN single point with density of states (10 atoms, 7×7×7 k-mesh, 13×13×13 k-mesh for the density of states): 36 s on 16 vCPUs (AMD EPYC)."]}}